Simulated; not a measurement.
{"formula": "Cs3GeF7", "space_group": "P4/mbm", "property": "refractive index and optical absorption", "method": {"name": "r²SCAN by independent particles, moved to HSE06's gap, without excitons, local fields, phonons or spin–orbit coupling", "program": "dft", "known_error": "In our tests on 54 crystals with direct gaps over 1.2 eV, it missed the refractive index measured below the gap by 3% on average, while Abbe numbers were about a quarter too high, and absorption near the edge was often only half the measured."}, "notes": ["The onsets rest on HSE06's gap, which is too narrow in such halides, and leave out excitons, which lower a real edge and so take back part of that error. In our tests on five, that gap lay from 1.5 eV under the measured edge of absorption to 0.3 above it.", "The remaining notes are on the crystal's structure and ground state.", "The gap of a halide in r²SCAN is typically 25 to 35% too narrow, by our tests."], "structure": {"cell": {"a": 8.349, "c": 6.26}, "sites": [["Cs", "2a", 0, 0, 0], ["Cs", "4h", 0.1924, 0.6924, 0.5], ["Ge", "2d", 0, 0.5, 0], ["F", "2b", 0, 0, 0.5], ["F", "4g", 0.1527, 0.6527, 0], ["F", "8k", 0.3924, 0.8924, 0.2054]], "relaxed_in": "r²SCAN", "starting_structure": "a measured one from the Crystallography Open Database"}, "values": {"refractive_index_at_long_wavelengths": 1.49, "electronic_permittivity": 2.22, "refractive_index_at_589_nm": 1.5, "birefringence_at_long_wavelengths": 0.002, "birefringence_at_589_nm": 0.002, "abbe_number": 90, "onset_of_direct_absorption_at_1_per_μm_eV": 8.96, "onset_above_band_gap_eV": 2.03, "onset_of_direct_absorption_at_10_per_μm_eV": 9.16, "direct_absorption_at_589_nm_per_μm": 0, "efficiency_of_an_ideal_solar_cell_0.5_μm_thick_by_direct_absorption_percent": 0.0}, "ground_state": {"method": "r²SCAN", "program": "dft", "energy_above_hull_meV_per_atom": 0, "magnetic_order": "none"}, "notes_on_the_results": {"notes": ["Every transition is moved up by 1.26 eV, which makes the least direct gap 6.92 eV, as in HSE06. That is also its band gap.", "The transition across r²SCAN's least direct gap, at Γ, is weak: its Kane energy 2|p|²/m is 0.20 eV, as a mean over polarisations (0.30 across c and 0.00 along c). That is summed over the 2 transitions within about 0.03 eV of the lowest. The first transition at that point whose mean Kane energy is 1 eV or more lies 2.17 eV higher.", "Direct absorption that is under 1 per μm, but can still matter in a thick piece, begins at the least direct gap of 6.92 eV.", "The polarisations' onsets lie close together: their spread, from where one reaches 1 per μm to where all do, is 0.02 eV.", "Up to 14 eV, the mean ε₂, smoothed, has peaks of 2.1 at 10.4 eV and 2.1 at 12.8 eV."]}, "run_times": {"this_property": ["HSE06 single point with band energies (22 atoms, 3×3×3 k-mesh, bands at 5 k-points): 30 s on 16 vCPUs (AMD EPYC).", "r²SCAN single point with independent-particle optics, 2 runs (22 atoms, 54 k-points): 24 s (1 k-point for the optics, 55 empty bands) and 8.7 min (91 empty bands) on 4 vCPUs (AMD EPYC).", "Together these used 45 vCPU-minutes."]}}